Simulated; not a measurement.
{"formula": "ZrTaCu2Ge4", "space_group": "P4mm", "property": "plasma frequency and Fermi velocity", "method": {"name": "r²SCAN", "program": "The DFT code and BoltzTraP2 26.3.1", "known_error": "In our tests on 28 metals, its plasma frequencies missed the measured ones by 13% in the median and were mostly too high, most of all in the magnets Fe and FeSn, at 1.7 and 2.6 times the measured."}, "notes": ["BoltzTraP2 interpolated the bands from 165 irreducible k-points. The sums over the Fermi surface are at 300 K, without spin–orbit coupling. The plasma frequency is Drude's, unscreened. All electrons are taken to have one mean free path λ, which isn't calculated. Correlations that make electrons heavier are left out."], "values": {"plasma_frequency_eV": 3.37, "rms_fermi_velocity_1e5_m_per_s": 6.32, "resistivity_times_mean_free_path_1e-16_ohm_m2": 28.4, "lowest_plasma_frequency_eV": 1.76, "highest_plasma_frequency_eV": 3.93, "resistivity_times_mean_free_path_along_best_axis_1e-16_ohm_m2": 21.3, "resistivity_times_mean_free_path_along_worst_axis_1e-16_ohm_m2": 85.5}, "structure": {"cell": {"a": 3.715, "c": 9.115}, "sites": [["Zr", "1a", 0, 0, 0], ["Ta", "1b", 0.5, 0.5, 0.4646], ["Cu", "2c", 0.5, 0, 0.7272], ["Ge", "1a", 0, 0, 0.5514], ["Ge", "1b", 0.5, 0.5, 0.9048], ["Ge", "2c", 0.5, 0, 0.2398]], "relaxed_in": "r²SCAN", "starting_structure": "a calculated one from the Open Quantum Materials Database"}, "ground_state": {"method": "r²SCAN", "program": "dft", "energy_above_hull_meV_per_atom": 2, "magnetic_order": "none"}, "notes_on_the_results": {"notes": ["The plasma frequency is 3.93 eV in the ab plane and 1.76 along c, with a root mean square of 3.37. On their own k-mesh, these sums have 0.17 states per eV and atom at the Fermi level.", "The resistivity times λ is 21.3 × 10⁻¹⁶ Ω m² in the ab plane and 85.5 along c, with a harmonic mean of 28.4."]}, "run_times": {"this_property": ["r²SCAN single point with band energies, 2 runs (8 atoms, 384 k-points): 21 s (bands at 72 k-points) and 30 s (bands at 165 k-points) on 4 vCPUs (AMD EPYC).", "r²SCAN single point with band energies (8 atoms, 384 k-points, bands at 320 k-points): 21 s on 16 vCPUs (AMD EPYC).", "BoltzTraP2, band interpolation and Boltzmann transport, 2 runs (8 atoms, 4 bands): 3 s (72 irreducible k-points) and 5 s (165 irreducible k-points) on 4 vCPUs (AMD EPYC).", "Together these used 9.5 vCPU-minutes."]}}